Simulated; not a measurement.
{"formula": "PdAu2O4", "space_group": "P4/ncc", "property": "electric field gradients and quadrupole couplings", "method": {"name": "r²SCAN", "program": "dft", "known_error": "These runs use's own PAW data, which differ from the ground state's."}, "notes": ["The gradients are for atoms at rest. Vzz is the tensor's principal value of largest size. A coupling is the size of eQVzz/h, for the isotope's tabulated quadrupole moment Q (Stone, IAEA, INDC(NDS)-0833, 2021).", "Spin–orbit coupling is left out, which can move the gradients at and beside Au. In our tests it moved some heavy elements' by next to nothing, and Bi's in Bi₂Se₃ by over half."], "caution": "Some of these results are doubtful; see the notes after them.", "structure": {"origin_choice": 2, "cell": {"a": 8.043, "c": 5.557}, "sites": [["Pd", "4c", 0.25, 0.25, 0.0083], ["Au", "8f", 0.1203, 0.8797, 0.25], ["O", "16g", 0.0037, 0.2268, 0.025]], "relaxed_in": "r²SCAN", "starting_structure": "a guess, made by putting other elements into another crystal's structure, and relaxing or resizing it with learned potentials"}, "values": {"sites": {"Pd": {"Vzz_1e21_V_per_m2": null}, "Au": {"Vzz_1e21_V_per_m2": 8.13, "asymmetry": 0.45, "Vzz_axis": "at right angles to c", "isotope": "197Au", "quadrupole_coupling_size_MHz": 107, "highest_NQR_line_MHz": 55.6}, "O": {"Vzz_1e21_V_per_m2": -17.3, "asymmetry": 0.25, "isotope": "17O", "quadrupole_coupling_size_MHz": 10.7, "highest_NQR_line_MHz": 3.17}}}, "ground_state": {"method": "r²SCAN", "program": "dft", "energy_above_hull_meV_per_atom": 0, "magnetic_order": "none"}, "notes_on_the_results": {"notes": ["In 10²¹ V/m², Vzz comes out as −5.08 (asymmetry 0.00) at Pd. That isn't given as a value, since it's what is left of large parts that cancel, on which our codes have disagreed.", "By Löwdin's projections in the DFT code, Au's d orbitals hold 9.03 electrons, and dxy + dx²−y² − (dxz + dyz)/2 − dz² is −0.64, with z along the axis of Vzz. These counts move charge from anions to cations, so they compare only between sites with like neighbours, and to about 0.03 electron. A positive imbalance makes Vzz more positive, but uneven p orbitals, which aren't counted, often outweigh it.", "The gradient at Au is less sure than the known error says. Those of linear gold(I) were 11 to 38% too small, and those of square-planar gold(III) up to 1.9 mm/s off, most of all where the measured one is near zero.", "At O, a coarser mesh of k-points may change the gradient by up to a quarter, or by 0.04 × 10²¹ V/m² where it is small."]}, "run_times": {"this_property": ["r²SCAN single point with electric field gradients (28 atoms, 300 k-points): 37 s on 4 vCPUs (Intel Xeon).", "r²SCAN single point with electric field gradients on a coarser k-mesh as a check (28 atoms, 144 k-points): 40 s on 4 vCPUs (Intel Xeon).", "r²SCAN single point (28 atoms, 250 k-points): 19 s on 16 vCPUs (AMD EPYC).", "Together these used 10 vCPU-minutes."]}}